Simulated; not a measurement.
{"formula": "Ti3Mn", "space_group": "Cmcm", "property": "plasma frequency and Fermi velocity", "method": {"name": "r²SCAN", "program": "The DFT code and BoltzTraP2 26.3.1", "known_error": "In our tests on 28 metals, its plasma frequencies missed the measured ones by 13% in the median and were mostly too high, most of all in the magnets Fe and FeSn, at 1.7 and 2.6 times the measured."}, "notes": ["BoltzTraP2 interpolated the bands from 638 irreducible k-points. The sums over the Fermi surface are at 300 K, without spin–orbit coupling. The plasma frequency is Drude's, unscreened. All electrons are taken to have one mean free path λ, which isn't calculated. Correlations that make electrons heavier are left out.", "These are the figures of the magnetic order that is given, and can change much with that order.", "The remaining notes are on the crystal's structure and ground state.", "r²SCAN can give a metal moments that are too large, or that the real one lacks, and can choose the wrong order."], "structure": {"cell": {"a": 6.405, "b": 9.108, "c": 4.518}, "sites": [["Ti", "4c", 0, 0.1331, 0.25], ["Ti", "8g", 0.2462, 0.3789, 0.25], ["Mn", "4c", 0, 0.6211, 0.25]], "relaxed_in": "r²SCAN", "starting_structure": "a calculated one from the Open Quantum Materials Database"}, "values": {"plasma_frequency_eV": 3.13, "rms_fermi_velocity_1e5_m_per_s": 2.84, "resistivity_times_mean_free_path_1e-16_ohm_m2": 15.5, "lowest_plasma_frequency_eV": 3.01, "highest_plasma_frequency_eV": 3.28, "resistivity_times_mean_free_path_along_best_axis_1e-16_ohm_m2": 13.7, "resistivity_times_mean_free_path_along_worst_axis_1e-16_ohm_m2": 17.6, "spin_polarisation_of_current_percent": 44}, "ground_state": {"method": "r²SCAN", "program": "dft", "energy_above_hull_meV_per_atom": 20, "magnetic_order": "ferrimagnetic"}, "notes_on_the_results": {"notes": ["The plasma frequency is 3.28 eV along a, 3.10 along c and 3.01 along b, with a root mean square of 3.13.", "The resistivity times λ is 13.7 × 10⁻¹⁶ Ω m² along a, 15.7 along c and 17.6 along b, with a harmonic mean of 15.5.", "The mean plasma frequency is 2.65 eV for the majority spin and 1.66 eV for the minority spin, which add in squares. In these sums the two spins have 0.65 and 0.12 states per eV and atom, with root-mean-square velocities of 2.61 and 3.89 × 10⁵ m/s. With one relaxation time, the current's spin polarisation is 44%, in favour of the majority spin.", "The remaining notes are on the crystal's structure and ground state.", "Another structure of this formula, one from Alexandria in space group Immm, lies 17 meV per atom below the crystal."]}, "run_times": {"this_property": ["r²SCAN single point with band energies, 5 runs (8 atoms, 672 k-points, spin-polarised): from 13 s to 40 s (both of those: bands at 320 k-points) on 16 vCPUs, summing to 2.3 min.", "BoltzTraP2, band interpolation and Boltzmann transport, 3 runs (8 atoms, 17 bands): from 5 s (275 irreducible k-points) to 7 s (638 irreducible k-points) on 4 vCPUs (AMD EPYC), summing to 18 s.", "Together these used 37 vCPU-minutes."]}}